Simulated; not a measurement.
{"step": "Mo(C2H5)Cl4* → MoCl4* + C2H5*", "face": "Mo(110)", "about": "Part of a network of reactions for the thermal atomic layer deposition of Mo on itself. The slab was cut from the crystal at rev-vdW-DF2's lattice (a = 3.149 Å), and is 6.7 Å thick, with its lowest 50% of atoms held. In rev-vdW-DF2's tests of this slab with Cl, CO and an adatom, a finer k-mesh than the energies' moved an energy of adsorption by up to 0.03 eV (1.5%), a wider cell (where the site was the same) by 0.02 eV (0.8%), and more held layers by 0.02 eV (0.9%), where the percentages are of those energies' mean size. ", "method": "Plane-wave PAW DFT in our DFT code. rev-vdW-DF2 made the structures and vibrations, from starts that learned potentials proposed, and r²SCAN+rVV10, optB88-vdW and RPBE are single points on those structures. optB88-vdW is close kin to rev-vdW-DF2, so their agreement shows little, and RPBE has no dispersion, so it binds large fragments too weakly. A star marks what is adsorbed. Each fragment is alone in its cell on a clean face, where a film that grows is crowded and rough. Energies are electronic, with no zero-point energy unless they say so. The slab is Mo64, with its lowest 32 atoms held, in a cell of 1.12 nm² by 25 Å, with a dipole correction. Its k-mesh is 2×2 shifted for structures and 3×3 for energies, which are extrapolated from a Gaussian smearing of 0.2 eV. Each energy had a search for lower electronic states. rev-vdW-DF2's also tested for a magnet, and the other methods have spin only where it found one. Wavenumbers are with the slab held still, so by the reduced mass the stretch of a bond to one of its atoms is too low, by up to about half where that atom is much the lighter. Reactants and products are each at their lowest found, and apart, from runs that aren't among those timed here. For a metal complex that any cycle doses, a whole silane, H2, O2, O3 and N2O, that is only among the forms in which it lands from the gas. Atoms count as bonded within 1.22 times the sum of their covalent radii plus 0.1 Å, and hollows of different stacking aren't told apart.", "search": "The learned potential PET-MAD began 36 scans and 80 guesses with the bonds half made, and refined the lowest. Another learned potential climbed from 32 copies of the lowest tops. DFT tried 4 of the lowest paths, and a lower one may exist. Moves between sites and conformers are taken to be faster than the step. One calculator jumped between all these structures, which is the likely cause of any warning on its trajectory's energy.", "known_errors": ["Against 15 barriers of small molecules on Ru, Rh, Ir and NiAl, derived from measurements (three are those of functionals that match molecular beams, one of them RPBE), the mean absolute error was 0.41 eV (46% of the mean size) in rev-vdW-DF2, 0.50 (55%) in r²SCAN+rVV10, 0.35 (39%) in optB88-vdW and 0.16 (18%) in RPBE. On average rev-vdW-DF2 put the 7 from the gas 0.56 eV (77%) too low, the 5 splittings on the surface 0.29 eV (31%) too low and the 3 recombinations 0.28 eV (22%) too high. In rev-vdW-DF2, 29 differences between them of over 0.2 eV (0.87 on average) were 58% off, and 86% had the right sign. So rev-vdW-DF2 missed our pass mark (0.2 eV and 25%, with differences under 50% off and 85% right in sign). RPBE met it. Trends between faces are barely tested. No measured case had a halogen, a precursor or a large ligand, or was on Mo or a silicide.", "In all 26 whole reactions that were checked against tabulated enthalpies (of metal halides, carbonyls and RuO₄), all four methods put the way from the gaseous precursor to the film too far uphill, by a mean 1.6 to 1.9 eV a molecule (47% to 57% of the mean size). Their spread doesn't show this error, and how it's shared among the steps is unknown.", "A random 162 steps were searched again on PET-MAD alone, about three times as hard and from another seed. In rev-vdW-DF2 its top was over 0.1 eV lower (about 14% of a typical barrier) in 24, and that much higher in 11. Only 10 of the lower ones were converged saddles that lead to the products, and those were at most 0.5 eV lower.", "As a test of the program alone, VASP made r²SCAN+rVV10 single points on the same structures for 1099 steps of smaller fragments without spin. Its barriers differed from our DFT code's by a mean 0.004 eV (0.6% of their mean size), and by at most 0.03."], "outcome": "On the lowest proposed path DFT couldn't converge this step's saddle, so the barrier is only an estimate, which may be too high or too low. The top is no stationary point: DFT relaxed it with its reacting coordinates held where PET-MAD's path was highest, and with springs on any other bond within the adsorbate that was about to part. Its distances from the slab were held too, as a first relaxation slid away from that point or was otherwise unsound. ", "in_rev-vdW-DF2": {"apart": {"MoCl4*": "Mo to 4 Mo; Cl to 1 Mo (×2); Cl to 3 Mo (×2)", "C2H5*": "C to 3 Mo; H to 1 Mo (×3); C to 1 Mo"}, "at_the_top": {"bonds_to_the_slab_Å": {"Mo1–Mo(s)": [2.62, 2.64, 2.84, 3.45], "Cl9–Mo(s)": [2.44, 2.65, 2.66], "Cl10–Mo(s)": [2.5, 2.56, 2.63], "Cl11–Mo(s)": [2.49], "Cl12–Mo(s)": [2.41]}, "own_bonds_Å": {"Mo1–C2": 2.38, "C2–C5": 1.52, "Mo1–Cl9": 2.88, "Mo1–Cl10": 2.88, "Mo1–Cl11": 2.47, "Mo1–Cl12": 2.47}, "bader_charge_e": -1.84, "bader_charges_e": {"Mo1": 0.84, "C2": -0.3, "C5": 0.03, "Cl9": -0.61, "Cl10": -0.6, "Cl11": -0.57, "Cl12": -0.56}, "work_function_eV": {"clean": 4.84, "with_it": 4.36}, "d_band_centre_of_the_bonded_atoms_when_clean_eV": -0.21, "largest_move_of_a_slab_atom_Å": 0.13, "wavenumbers_cm-1": "107i 88i 43 46 60 71 93 118 142 162 176 181 196 202 208 238 245 254 256 257 309 513 846 905 989 1078 1183 1348 1358 1431 1436 2710 2907 2932 2953 3020", "structure_Å": "Mo1 0.00 0.00 2.13; C2 2.21 -0.06 3.01; H3 2.95 -0.24 2.19; H4 2.32 1.00 3.29; C5 2.47 -0.98 4.19; H6 3.38 -0.66 4.73; H7 2.62 -2.02 3.88; H8 1.65 -0.97 4.92; Cl9 0.80 2.76 1.95; Cl10 1.00 -2.69 1.96; Cl11 -1.93 1.47 2.57; Cl12 -1.77 -1.71 2.34; Mo(s) 0.38 1.42 -0.04; Mo(s) 1.28 -1.02 0.06; Mo(s) -2.39 1.48 0.12; Mo(s) -1.54 -1.11 0.02; Mo(s) -0.58 4.05 0.09; Mo(s) 2.17 3.98 0.04; Mo(s) 2.28 -3.72 0.08; Mo(s) -0.59 -3.64 0.10"}}, "notes": ["Mo(C2H5)Cl4* has no energy, as it relaxed to Mo(C2H5)* + 4 Cl*."], "run_times": ["a search for a fragment's poses with the learned potential PET-MAD (76 atoms): 643 s on 16 vCPUs (Intel Xeon).", "a search for a step's saddles with the learned potential PET-MAD (76 atoms): 1,734 s on 16 vCPUs (Intel Xeon).", "rev-vdW-DF2 search for a saddle and its ends in our DFT code, with the learned potential PET-MAD choosing the steps (76 atoms): 2,634 s on 16 vCPUs (AMD EPYC).", "rev-vdW-DF2 relaxation of a slab in our DFT code (64 atoms): 29 s on 16 vCPUs (AMD EPYC).", "rev-vdW-DF2 single point on a slab in our DFT code, with a search for lower electronic states, 3 runs (64 to 76 atoms): 20 to 347 s each on 16 vCPUs (AMD EPYC).", "r²SCAN+rVV10 single point on a slab in our DFT code, with a search for lower electronic states, 2 runs (64 to 76 atoms): 166 to 324 s each on 16 vCPUs (AMD EPYC).", "optB88-vdW single point on a slab in our DFT code, with a search for lower electronic states, 2 runs (64 to 76 atoms): 41 to 93 s each on 16 vCPUs (AMD EPYC, Intel Xeon).", "RPBE single point on a slab in our DFT code, with a search for lower electronic states, 2 runs (64 to 76 atoms): 45 to 208 s each on 16 vCPUs (AMD EPYC, Intel Xeon).", "searches for saddles and their ends with a learned potential, and not DFT (76 atoms): 20 s on one shared H100.", "rev-vdW-DF2 relaxation of a held top in our DFT code, with the learned potential PET-MAD choosing the steps (76 atoms): 210 s on 16 vCPUs (Intel Xeon).", "rev-vdW-DF2 force constants of an adsorbate by finite differences in our DFT code, 2 runs (76 atoms): 543 to 624 s each on 16 vCPUs (AMD EPYC)."]}